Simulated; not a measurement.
{"formula": "C2H12N2O7P2", "space_group": "P-1", "property": "band gap", "method": {"name": "HSE06, without phonons or spin–orbit coupling, but for the values that name the coupling", "program": "dft", "known_error": "In our tests on crystals of molecules or rare-gas atoms, HSE06's gap was 2 to 4.6 eV narrower than our G₀W₀'s and 3.8 narrower than one measured band gap, though 0.3 above one edge of absorption."}, "notes": ["Coordinates of k are in the reciprocal axes of the conventional cell."], "structure": {"cell": {"a": 6.08, "b": 7.492, "c": 9.93, "alpha": 91.7, "beta": 103.74, "gamma": 101.29}, "sites": [["C", "2i", 0.1262, 0.2568, 0.1908], ["C", "2i", 0.1742, 0.278, 0.3473], ["H", "2i", 0.0596, 0.7623, 0.8513], ["H", "2i", 0.0607, 0.1681, 0.3823], ["H", "2i", 0.1415, 0.407, 0.3834], ["H", "2i", 0.1484, 0.5249, 0.1458], ["H", "2i", 0.2172, 0.8066, 0.3596], ["H", "2i", 0.1856, 0.1403, 0.1555], ["H", "2i", 0.2189, 0.4017, 0.028], ["H", "2i", 0.4085, 0.4692, 0.1854], ["H", "2i", 0.41, 0.8242, -0.013], ["H", "2i", 0.4354, 0.289, 0.5239], ["H", "2i", 0.4478, 0.1416, 0.3955], ["H", "2i", 0.4635, 0.6305, 0.6109], ["P", "2i", 0.1497, 0.3109, 0.724], ["P", "2i", 0.4588, 0.0608, 0.7963], ["O", "2i", 0.0826, 0.7377, 0.3932], ["O", "2i", 0.1125, 0.3927, 0.8539], ["O", "2i", 0.2058, 0.1103, 0.7543], ["O", "2i", 0.3368, 0.416, 0.6646], ["O", "2i", 0.3951, 0.7914, 0.0847], ["O", "2i", 0.4235, 0.8715, 0.8439], ["O", "2i", 0.4394, 0.9192, 0.3283], ["N", "2i", 0.237, 0.4227, 0.1348], ["N", "2i", 0.4171, 0.2695, 0.4183]], "relaxed_in": "r²SCAN+rVV10", "starting_structure": "a measured one from the Crystallography Open Database"}, "values": {"band_gap_eV": 7.54, "gap_type": "indirect", "valence_top_at": "zone-boundary point k = (0, 0.5, −0.5)", "conduction_bottom_at": "Γ", "least_direct_gap_eV": 7.61, "least_direct_gap_at": "Γ", "band_gap_with_spin_orbit_eV": 7.54}, "ground_state": {"method": "r²SCAN+rVV10", "program": "dft", "energy_above_hull_meV_per_atom": 47, "band_gap_eV": 6.24, "magnetic_order": "none"}, "notes_on_the_results": {"notes": ["Spin–orbit coupling doesn't change the gap in r²SCAN on this structure, and so is taken not to change HSE06's."]}, "run_times": {"this_property": ["HSE06 single point with band energies (50 atoms, 12 k-points, bands at 7 k-points): 24 s on 16 vCPUs (AMD EPYC).", "r²SCAN single point, 2 runs (50 atoms): 7 s (24 k-points) and 10 s (90 k-points) on 16 vCPUs (AMD EPYC).", "r²SCAN single point with band energies, 2 runs (50 atoms, 24 k-points): 17 s (bands at 30 k-points) and 25 s (bands at 117 k-points) on 16 vCPUs (AMD EPYC).", "r²SCAN+SOC single point with band energies (50 atoms, 24 k-points, with a search for the band edges over many further k-points): 21 s on 16 vCPUs (AMD EPYC).", "Together these used 28 vCPU-minutes.", "Of these, the runs added for a study of the band edges with spin–orbit coupling (methods run: r²SCAN, r²SCAN+SOC) used 21 vCPU-minutes.", "A calculation may also rest on runs that weren't added for it."]}}